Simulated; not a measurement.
{"formula": "C23H15BrO", "space_group": "P2_1", "property": "orbital make-up of the electronic states", "method": {"name": "r²SCAN+rVV10, with Löwdin's projections of the states", "program": "our DFT code", "known_error": "In our tests on 61 crystals, our DFT code and VASP agreed within 0.05 eV on a centre and 1 point on a share nine times in ten, but another choice of orbitals often changes a share by 10 to 60% of itself, and typically moves a centre by 0.1 eV, or by 0.3 for an early metal's d and 0.7 for a metal's p."}, "notes": ["Our DFT code projects the states on free atoms' orbitals, made orthogonal by Löwdin's method, and our own script averages over energy, so counts and shares are approximate.", "A shell's centre is the mean energy of the middle 80% of its filled states, over all its element's atoms, and its marks are the means around their 10% and 90% points. Its count includes its share of the bonds, so a formally empty shell has one too.", "Energies are from the valence-band top, and states are counted down to −12 eV. A shell may have gaps between its marks, so its centre is a mean and needn't be a level. Weight in a distant band can pull a mark far out, and the centre too.", "The shares of the highest filled and the lowest empty state are means over any states that are degenerate with them. Those within 0.3 eV can differ, since a flatter band nearby can outweigh that state.", "The rest of the states lies in shells that aren't named, such as most elements' outer s, or in no orbital, as between the atoms.", "These states are calculated without spin–orbit coupling, which would split Br 4p.", "The remaining notes are on the crystal's structure and ground state.", "In a crystal of molecules, the gap in r²SCAN+rVV10 was typically 35 to 45% narrower than by G₀W₀ in our tests."], "caution": "Some of these results are doubtful; see the notes after them.", "values": {"filled_shells": {"C 2p": {"electrons_per_atom": 2.8, "centre_eV": -5.26, "lower_mark_eV": -9.8, "upper_mark_eV": -1.4}, "H 1s": {"electrons_per_atom": 0.7, "centre_eV": -6.16, "lower_mark_eV": -10.1, "upper_mark_eV": -3.4}, "O 2p": {"electrons_per_atom": 4.1, "centre_eV": -4.95, "lower_mark_eV": -8.5, "upper_mark_eV": -1.4}, "Br 4p": {"electrons_per_atom": 5.0, "centre_eV": -3.07, "lower_mark_eV": -6.2, "upper_mark_eV": -1.9}}, "shares_within_0.3_eV_of_the_valence_band_top_percent": {"C 2p": 84, "O 2p": 9, "Br 4p": 5, "H 1s": 1, "the rest": 1}, "shares_within_0.3_eV_of_the_conduction_band_bottom_percent": {"C 2p": 94, "H 1s": 1, "the rest": 4}, "shares_of_the_highest_filled_state_percent": {"C 2p": 87, "O 2p": 8, "Br 4p": 3, "H 1s": 1, "the rest": 1}, "shares_of_the_lowest_empty_state_percent": {"C 2p": 94, "H 1s": 1, "the rest": 5}}, "structure": {"cell": {"a": 11.134, "b": 6.162, "c": 12.448, "beta": 113.11}, "sites": [["C", "2a", 0.0024, 0, 0.2799], ["C", "2a", 0.0091, 0.3655, 0.3528], ["C", "2a", 0.0429, 0.0301, 0.5979], ["C", "2a", 0.0643, 0.6729, 0.6932], ["C", "2a", 0.0838, 0.5759, 0.0572], ["C", "2a", 0.1294, 0.0202, 0.2898], ["C", "2a", 0.1379, 0.385, 0.3584], ["C", "2a", 0.1564, 0.9956, 0.5841], ["C", "2a", 0.1975, 0.2159, 0.3268], ["C", "2a", 0.1955, 0.6535, 0.696], ["C", "2a", 0.2251, 0.3257, 0.0202], ["C", "2a", 0.2273, 0.447, 0.9277], ["C", "2a", 0.2311, 0.8043, 0.6277], ["C", "2a", 0.2871, 0.4835, 0.7541], ["C", "2a", 0.2893, 0.368, 0.8561], ["C", "2a", 0.2912, 0.125, 0.0491], ["C", "2a", 0.339, 0.7618, 0.5978], ["C", "2a", 0.3594, 0.0522, 0.9855], ["C", "2a", 0.3625, 0.1724, 0.8899], ["C", "2a", 0.3861, 0.4333, 0.712], ["C", "2a", 0.4088, 0.5749, 0.6323], ["C", "2a", 0.4452, 0.1067, 0.8336], ["C", "2a", 0.4608, 0.2404, 0.7533], ["H", "2a", 0.0138, 0.676, 0.4357], ["H", "2a", 0.0112, 0.5675, 0.9674], ["H", "2a", 0.0462, 0.3458, 0.7467], ["H", "2a", 0.0348, 0.5852, 0.1176], ["H", "2a", 0.1448, 0.7199, 0.0671], ["H", "2a", 0.1774, 0.8826, 0.2695], ["H", "2a", 0.1904, 0.5345, 0.3933], ["H", "2a", 0.1917, 0.112, 0.5381], ["H", "2a", 0.1791, 0.6025, 0.9081], ["H", "2a", 0.2965, 0.2319, 0.3317], ["H", "2a", 0.2893, 0.035, 0.1233], ["H", "2a", 0.3613, 0.877, 0.5423], ["H", "2a", 0.4141, 0.9018, 0.0091], ["H", "2a", 0.4848, 0.5356, 0.6018], ["H", "2a", 0.4999, 0.9567, 0.86], ["O", "2a", 0.161, 0.3843, 0.088], ["Br", "2a", 0.4121, 0.6598, 0.3072]], "relaxed_in": "r²SCAN+rVV10", "starting_structure": "a measured one from the Crystallography Open Database"}, "ground_state": {"method": "r²SCAN+rVV10", "program": "our DFT code", "energy_above_hull_meV_per_atom": 186, "magnetic_order": "none"}, "notes_on_the_results": {"notes": ["What a shell has below the lowest energy that is counted, as in the 2s bands of N, O and F, is left out, so its count can be short. That limit may run through a band here, so the marks and centres of H 1s may depend on it."]}, "run_times": {"this_property": ["Our DFT code, r²SCAN+rVV10 single point with density of states (80 atoms, 36 k-points, 270-point k-mesh for the density of states): 4.3 min on 16 vCPUs (AMD EPYC)."]}}